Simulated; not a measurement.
{"formula": "Na4MgH6", "space_group": "Cc", "property": "refractive index and optical absorption", "method": {"name": "r²SCAN by independent particles, moved to HSE06's gap, without excitons, local fields, phonons or spin–orbit coupling", "program": "dft", "known_error": "In our tests on 54 crystals with direct gaps over 1.2 eV, it missed the refractive index measured below the gap by 3% on average, while Abbe numbers were about a quarter too high, and absorption near the edge was often only half the measured."}, "notes": ["Coordinates of k are in the reciprocal axes of the conventional cell.", "The remaining notes are on the crystal's structure and ground state.", "The gap in r²SCAN is typically 20 to 30% too narrow, by our tests."], "structure": {"cell": {"a": 9.733, "b": 5.818, "c": 11.854, "beta": 108.28}, "sites": [["Na", "4a", 0, 0.171, 0], ["Na", "4a", 0.1041, 0.2528, 0.2784], ["Na", "4a", 0.3078, 0.1944, 0.8515], ["Na", "4a", 0.3926, 0.2659, 0.1728], ["Mg", "4a", 0.16, 0.3331, 0.576], ["H", "4a", 0.0322, 0.4826, 0.124], ["H", "4a", 0.0517, 0.1816, 0.438], ["H", "4a", 0.1103, 0.0711, 0.6684], ["H", "4a", 0.2194, 0.3893, 0.9878], ["H", "4a", 0.345, 0.344, 0.6858], ["H", "4a", 0.3469, 0.1845, 0.3409]], "relaxed_in": "r²SCAN", "starting_structure": "a calculated one from the Alexandria database"}, "values": {"refractive_index_at_long_wavelengths": 1.65, "electronic_permittivity": 2.71, "refractive_index_at_589_nm": 1.7, "refractive_index_at_589_nm_by_polarisation": {"at 53° from c": 1.69, "along b": 1.7, "at 35° from a": 1.7}, "birefringence_at_long_wavelengths": 0.008, "birefringence_at_589_nm": 0.01, "abbe_number": 18, "onset_of_direct_absorption_at_1_per_μm_eV": 4.38, "onset_above_band_gap_eV": 0.08, "onset_of_direct_absorption_at_10_per_μm_eV": 5.14, "direct_absorption_at_589_nm_per_μm": 0, "efficiency_of_an_ideal_solar_cell_0.5_μm_thick_by_direct_absorption_percent": 0.0}, "ground_state": {"method": "r²SCAN", "program": "dft", "energy_above_hull_meV_per_atom": 65, "magnetic_order": "none"}, "notes_on_the_results": {"notes": ["Every transition is moved up by 0.53 eV, which makes the least direct gap 4.30 eV, as in HSE06. That is also its band gap.", "The transition across r²SCAN's least direct gap, at the zone-boundary point k = (0.5, 0.5, −0.5), is weak: its Kane energy 2|p|²/m is 0.04 eV, as a mean over polarisations. The first transition at that point whose mean Kane energy is 1 eV or more lies 1.16 eV higher.", "Some polarisation reaches 1 per μm at 4.33 eV, and at 4.61 eV all of them do, a spread of 0.28 eV. The first polarisation lies at 25° from c and the last at 52° from c, 78° apart. In between, the strongest absorption falls back to 1.9 per μm, at 4.54 eV.", "Up to 11 eV, the mean ε₂, smoothed by 0.1 eV, has a peak of 6.0 at 6.2 eV.", "The onsets share the error of HSE06's gap. In our tests on crystals other than halides to which it gave 4 to 6 eV, HSE06 missed 14 measured band gaps by 0.4 eV on average, nearly always too narrow, and 28 edges of absorption by as much, either way."]}, "run_times": {"this_property": ["HSE06 single point with band energies (22 atoms, 24 k-points, bands at 3 k-points): 37 s on 16 vCPUs (Intel Xeon).", "r²SCAN single point with independent-particle optics (22 atoms, 64 k-points, 120 bands, k·p interpolation between the k-points): 86 s on 4 vCPUs (Intel Xeon).", "r²SCAN single point with independent-particle optics (22 atoms, 64 k-points, 1 k-point for the optics, 39 empty bands): 29 s on 4 vCPUs (Intel Xeon).", "Together these used 18 vCPU-minutes."]}}